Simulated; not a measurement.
{"title": "C₂H₅* → H* + C₂H₄(g), at the two atoms of one dimer (Ga–C₂H₅ and bare P) on GaP(001)-2×4 with mixed dimers", "sort": "β-hydride elimination", "process": "epitaxy on GaP from the vapour, or its doping, pretreatment or contamination", "equation": "C₂H₅* → H* + C₂H₄(g)", "surface": "GaP(001)-2×4 with mixed dimers: one Ga–P dimer on a whole layer of paired Ga atoms. It is clean but for the reacting site. The site is the two atoms of one dimer (Ga and P), of which the first bears C₂H₅ and the second nothing. In the equation, * marks a group on the surface.", "series": [{"series": "β-hydride elimination, as the crystal changes (reaction: C₂H₅* → H* + C₂H₄(g); face: (001)-2×4 with mixed dimers; cover of the other sites: none; site: the two atoms of one dimer; other atom's group: nothing)", "what_changes": "the crystal", "here": "GaP, at the two atoms of one dimer (Ga–C₂H₅ and bare P)"}, {"series": "β-hydride elimination, as the reaction changes (crystal: GaP; face: (001)-2×4 with mixed dimers; cover of the other sites: none; site: the two atoms of one dimer; other atom's group: nothing)", "what_changes": "the reaction", "here": "C₂H₅* → H* + C₂H₄(g), at the two atoms of one dimer (Ga–C₂H₅ and bare P)"}, {"series": "β-hydride elimination, as the face changes (reaction: C₂H₅* → H* + C₂H₄(g); crystal: GaP; cover of the other sites: none; other atom's group: nothing)", "what_changes": "the face", "here": "(001)-2×4 with mixed dimers, at the two atoms of one dimer (Ga–C₂H₅ and bare P)"}], "method": {"slab": "The slab has 7 atomic layers, and was built at the bulk's r²SCAN+rVV10 lattice constants. Its lowest two layers are held, as is the underside's ending of H on three dangling bonds in four. The top's reconstruction and cover were chosen, and weren't tested against others. For this record DFT relaxed all but the 56 held atoms of the slab's 131 (Ga₅₀P₅₀C₂H₂₉), in a periodic cell of 15.38 by 15.38 Å at 90° (2.36 nm²) that is 25 Å high.", "dft": "Plane-wave PAW DFT in our DFT code, with a cutoff of 510 eV (around which the plane waves fade out), the single k-point (0.25, 0.25), Gaussian smearing of 0.02 eV and a dipole correction. Each gas is one molecule in a box, at the same cutoff. Structures were converged on r²SCAN+rVV10's own forces, to 0.03 eV/Å unless a doubt says otherwise, by our optimiser, in which a learned potential only chooses the next point. Each energy is then a single point with a search for lower electronic states, magnetic ones included. The values in HSE06-D3(BJ), rev-vdW-DF2 and RPBE are such single points on r²SCAN+rVV10's structures, and not those methods' own minima or saddles. RPBE has no dispersion term, so can put a state that dispersion binds, as it does a large adsorbed molecule, far too high.", "search": "Paths were searched with the potential PET-MAD (PET-MAD-S 1.6, learned from r²SCAN without spin), with D3(BJ) added. From 3 choices of reacting atoms it relaxed 101 poses with the bonds half made, tried to climb from 16 of them to saddles, and drove the bonds from 10 other starts, and found 6 paths, repeats included. The choices were of these sorts: the group's β H atom goes to the Ga atom that bore the alkyl; the group's β H atom goes to a surface P atom that is bonded to its site; the group's β H atom goes to a surface P atom that is three or more bonds from its site. 3 of the lowest paths were then tried in DFT. The record gives one that runs downhill from the gas if there is one, and otherwise the lowest, preferring those without side reactions. Each saddle has a negative curvature in DFT, and was followed down on both sides. A lower path, or another reaction altogether, may exist.", "zero_point_terms": "They are harmonic, from the vibrations of 13 atoms at and around the reacting bonds, with all the others held. Each is for r²SCAN+rVV10's own states, and needn't suit a method whose value is between others.", "warnings": "The optimiser's points go through the program's interface for dynamics, which can warn of a trajectory's energy whenever the search jumps to an unrelated structure. A real change of electronic state at a given structure shows against its single point, and is then listed as a doubt."}, "known_errors": ["Too few measurements were found to check this sort of step. Against 2 barriers to ethylene's leaving from ethyl groups on Si(001), with and without Ge, with zero-point terms added and the lowest of our mechanisms for each, r²SCAN+rVV10 was off by 0.06 eV on average (3% of their mean size), and too high in 1. On the same structures the error was 0.17 eV (9%) in HSE06-D3(BJ), 0.16 eV (8%) in rev-vdW-DF2, 0.59 eV (31%) in RPBE. Both references rest on desorption peaks with an assumed prefactor, and are uncertain by about 15%.", "In 94 random steps of this kind, a second search with two to four times the tries found a path more than 0.1 eV lower, or one with no barrier, in 6, where barriers averaged 1.0 eV. Six slower ones hadn't ended, and neither search can find a mechanism that wasn't among its routes.", "On our structures, mostly of non-metals, VASP's single points repeated 133 of r²SCAN+rVV10's barriers to 0.008 eV on average (1% of their mean size), and 159 reaction energies to 0.012 eV (1%). A finer k-mesh moved such values by under 0.01 eV on average (under 1%), and by 0.17 eV at most.", "Energies are electronic ones, extrapolated to no smearing, with no zero-point, thermal or entropy terms and no spin–orbit coupling. They hold for this slab and coverage, and the slab's size wasn't varied for this case."], "reacting_bonds": {"site_and_mechanism": "the group's β H atom goes to a surface P atom that is bonded to its site", "bonds_to_form": ["H129–P3"], "bonds_to_break": ["C126–H129"], "bonds_free_to_break_or_stay": ["Ga2–C126", "Ga2–C125"]}, "outcome": "One saddle was found on the path. The path's largest rise is from the surface before the step to the products apart.", "values": [{"quantity": "barrier", "definition": "The energy of the saddle less that of the surface before the step.", "eV": {"r²SCAN+rVV10": 1.05, "HSE06-D3(BJ)": 1.09, "rev-vdW-DF2": 1.09, "RPBE": 1.15}, "agreement": "The slab's 3 methods with dispersion span 0.04 eV, or 4% of r²SCAN+rVV10's value.", "zero_point_term_to_add_eV": {"r²SCAN+rVV10": -0.19}}, {"quantity": "reverse barrier", "definition": "The energy of the saddle less that of the path's end.", "eV": {"r²SCAN+rVV10": 0.31, "HSE06-D3(BJ)": 0.33, "rev-vdW-DF2": 0.28, "RPBE": 0.35}, "agreement": "The slab's 3 methods with dispersion span 0.05 eV, or 16% of r²SCAN+rVV10's value.", "zero_point_term_to_add_eV": {"r²SCAN+rVV10": -0.03}}, {"quantity": "largest rise", "definition": "Each method's own largest rise from one state to a later one, between the reactants and the products, among the states that it calculated. In r²SCAN+rVV10 it's from the surface before the step to the products apart.", "eV": {"r²SCAN+rVV10": 1.08, "HSE06-D3(BJ)": 1.12, "rev-vdW-DF2": 1.09, "RPBE": 1.15}, "agreement": "The slab's 3 methods with dispersion span 0.04 eV, or 4% of r²SCAN+rVV10's value.", "zero_point_term_to_add_eV": {"r²SCAN+rVV10": -0.15}}, {"quantity": "reaction energy", "definition": "The energy of the products apart less that of the surface before the step. It's negative where the step releases energy. The surface after was relaxed from this path's end, and may not be in its lowest form.", "eV": {"r²SCAN+rVV10": 1.08, "HSE06-D3(BJ)": 1.12, "rev-vdW-DF2": 0.94, "RPBE": 0.7}, "agreement": "The slab's 3 methods with dispersion agree on the sign, and span 0.18 eV, or 17% of r²SCAN+rVV10's value. RPBE, without dispersion, has the same sign as r²SCAN+rVV10.", "zero_point_term_to_add_eV": {"r²SCAN+rVV10": -0.15}}, {"quantity": "reaction energy to the lowest product found", "definition": "The same equation's energy, to the lowest product of a separate search over sites and conformers, which a learned potential proposed and DFT relaxed. No path to that product was calculated. This case's series take this value. Its route or site, before it relaxed: the group's β H atom goes to a surface P atom that is three or more bonds from its site. In it P1 is bonded to H127, Ga6, Ga4 and Ga7; Ga2 is bonded to P3, Ga11 and Ga10; H127 is bonded to P1.", "eV": {"r²SCAN+rVV10": 1.0, "HSE06-D3(BJ)": 1.03, "rev-vdW-DF2": 0.91, "RPBE": 0.69}, "agreement": "The slab's 3 methods with dispersion agree on the sign, and span 0.12 eV, or 12% of r²SCAN+rVV10's value. RPBE, without dispersion, has the same sign as r²SCAN+rVV10."}, {"quantity": "reaction energy before anything leaves", "definition": "The energy of the path's end less that of the surface before the step.", "eV": {"r²SCAN+rVV10": 0.74, "HSE06-D3(BJ)": 0.76, "rev-vdW-DF2": 0.82, "RPBE": 0.8}, "agreement": "The slab's 3 methods with dispersion agree on the sign, and span 0.08 eV, or 11% of r²SCAN+rVV10's value. RPBE, without dispersion, has the same sign as r²SCAN+rVV10.", "zero_point_term_to_add_eV": {"r²SCAN+rVV10": -0.16}}, {"quantity": "desorption energy of what leaves", "definition": "The energy of the products apart less that of the path's end. It includes the surface's relaxation afterwards, and no barrier to it was searched for.", "eV": {"r²SCAN+rVV10": 0.35, "HSE06-D3(BJ)": 0.35, "rev-vdW-DF2": 0.12, "RPBE": -0.1}, "agreement": "The slab's 3 methods with dispersion agree on the sign, and span 0.23 eV, or 66% of r²SCAN+rVV10's value. RPBE, without dispersion, has the opposite sign to r²SCAN+rVV10.", "zero_point_term_to_add_eV": {"r²SCAN+rVV10": 0.0}}], "rate_constants": {"about": "log₁₀ of rates in s⁻¹ over one saddle at one site, by harmonic transition-state theory. Each takes its method's energies, and r²SCAN+rVV10's quantum vibrations of the atoms that the zero-point terms cover, with those under 50 cm⁻¹ raised to that. The spread is that of the methods with dispersion. It isn't the whole error, since tunnelling, other paths, anharmonic motion and the other atoms' entropy are left out. None is given where a barrier is too low for the theory, or from a molecule that the method binds by under 3kT. They haven't been checked against measurements, and aren't rates of growth or etching.", "tables": [{"of": "From the surface before the step over the saddle.", "rates": [{"celsius": 400, "log10_per_second": {"r²SCAN+rVV10": 6.1, "HSE06-D3(BJ)": 5.8, "rev-vdW-DF2": 5.8, "RPBE": 5.4}, "spread_in_decades": 0.3}, {"celsius": 550, "log10_per_second": {"r²SCAN+rVV10": 7.4, "HSE06-D3(BJ)": 7.1, "rev-vdW-DF2": 7.1, "RPBE": 6.8}, "spread_in_decades": 0.3}, {"celsius": 700, "log10_per_second": {"r²SCAN+rVV10": 8.3, "HSE06-D3(BJ)": 8.1, "rev-vdW-DF2": 8.0, "RPBE": 7.8}, "spread_in_decades": 0.3}]}, {"of": "Backwards from the path's end over the saddle. The molecule can desorb instead, so this doesn't rank gases by how readily they react.", "rates": [{"celsius": 400, "log10_per_second": {"r²SCAN+rVV10": 10.0, "HSE06-D3(BJ)": 9.9, "rev-vdW-DF2": null, "RPBE": null}}, {"celsius": 550, "log10_per_second": {"r²SCAN+rVV10": 10.4, "HSE06-D3(BJ)": 10.3, "rev-vdW-DF2": null, "RPBE": null}}, {"celsius": 700, "log10_per_second": {"r²SCAN+rVV10": 10.7, "HSE06-D3(BJ)": 10.6, "rev-vdW-DF2": null, "RPBE": null}}]}]}, "states": {"about": "All of these are r²SCAN+rVV10's, unless a key names another method. An atom's number is its place in the cell, and a bonded neighbour is any atom within about 1.3 times the sum of the covalent radii, which at a saddle can be a mere contact. Energies count from the surface before the step, with any arriving gas far away. An imaginary wavenumber is from DFT's curvature along a direction that the optimiser's model gave, so its size is a lower limit. Stiff vibrations are the harmonic ones above 1300 cm⁻¹, of the atoms around the reacting bonds alone. Atoms' moments are Hirshfeld's. A slab's gap and edges are those of the whole thin slab at its k-points, surface states and underside included, so they aren't the material's own. Those points omit Γ, so they can overstate even the slab's gap, and serve only to compare states. Where a molecule has no bound empty level, its LUMO is a state of its box. The dipole is the whole cell's, and is positive where its positive end is on top.", "in_order": [{"state": "the surface before the step", "is": "a minimum", "energy_eV": 0.0, "lengths_Å": {"H129–P3": 3.34, "C126–H129": 1.09, "Ga2–C126": 2.93, "Ga2–C125": 1.98}, "bonded_neighbours_Å": {"Ga2": "C125 1.98, P3 2.50, Ga10 2.52, Ga11 2.53", "P3": "Ga14 2.39, Ga15 2.39, Ga2 2.50", "C125": "H130 1.09, H131 1.09, C126 1.53, Ga2 1.98", "C126": "H129 1.09, H128 1.09, H127 1.09, C125 1.53", "H129": "C126 1.09"}, "bader_charges_e": {"Ga2": 0.67, "P3": -0.65, "C125": -0.32, "C126": 0.05, "H129": -0.02}, "moments_muB": {"cell": 1.0, "P3": 0.61}, "gap_eV": {"r²SCAN+rVV10": 0.6, "HSE06-D3(BJ)": 1.01}, "band_edges_from_the_vacuum_eV": {"r²SCAN+rVV10": {"highest_filled": -4.88, "lowest_empty": -4.28}, "HSE06-D3(BJ)": {"highest_filled": -5.05, "lowest_empty": -4.04}}, "dipole_e_Å": -0.3}, {"state": "the path's start", "is": "a minimum", "energy_eV": 0.0, "lengths_Å": {"H129–P3": 3.26, "C126–H129": 1.09, "Ga2–C126": 2.93, "Ga2–C125": 1.98}}, {"state": "the saddle", "is": "a saddle", "energy_eV": 1.05, "lengths_Å": {"H129–P3": 1.54, "C126–H129": 1.66, "Ga2–C126": 2.95, "Ga2–C125": 2.08}, "angles_deg": {"C126–H129–P3": 143}, "imaginary_wavenumber_per_cm": 770, "stiff_vibrations_per_cm": [1440, 1466, 1484, 3054, 3108, 3113, 3199], "bonded_neighbours_Å": {"Ga2": "C125 2.08, P3 2.46, Ga11 2.52, Ga10 2.52", "P3": "H129 1.54, Ga15 2.40, Ga14 2.40, Ga2 2.46", "C125": "H130 1.09, H131 1.09, C126 1.46, Ga2 2.08", "C126": "H128 1.08, H127 1.08, C125 1.46", "H129": "P3 1.54"}, "bader_charges_e": {"Ga2": 0.61, "P3": -0.52, "C125": -0.28, "C126": -0.09, "H129": -0.09}, "moments_muB": {"cell": 1.0, "C126": 0.41, "P3": 0.2}, "gap_eV": {"r²SCAN+rVV10": 0.86, "HSE06-D3(BJ)": 1.33}, "dipole_e_Å": -0.07}, {"state": "the path's end", "is": "a minimum", "energy_eV": 0.74, "lengths_Å": {"H129–P3": 1.42, "C126–H129": 3.02, "Ga2–C126": 2.92, "Ga2–C125": 2.07}, "stiff_vibrations_per_cm": [1443, 1482, 2401, 3044, 3105, 3132, 3226], "bonded_neighbours_Å": {"Ga2": "C125 2.07, P3 2.53, Ga11 2.54, Ga10 2.55", "P3": "H129 1.42, Ga15 2.43, Ga14 2.43, Ga2 2.53", "C125": "H130 1.09, H131 1.09, C126 1.44, Ga2 2.07", "C126": "H127 1.08, H128 1.08, C125 1.44", "H129": "P3 1.42"}, "bader_charges_e": {"Ga2": 0.62, "P3": -0.08, "C125": -0.27, "C126": -0.08, "H129": -0.5}, "moments_muB": {"cell": 1.0, "C126": 0.58}, "gap_eV": {"r²SCAN+rVV10": 0.44, "HSE06-D3(BJ)": 0.9}, "dipole_e_Å": -0.24}, {"state": "the surface after the step", "is": "a minimum", "lengths_Å": {"H129–P3": 1.41}, "stiff_vibrations_per_cm": [2404], "bonded_neighbours_Å": {"Ga2": "P3 2.48, Ga11 2.53, Ga10 2.53", "P3": "H129 1.41, Ga15 2.44, Ga14 2.44, Ga2 2.48", "H129": "P3 1.41"}, "bader_charges_e": {"Ga2": 0.24, "P3": -0.06, "H129": -0.5}, "moments_muB": {"cell": 1.0, "Ga2": 0.46}, "gap_eV": {"r²SCAN+rVV10": 0.54, "HSE06-D3(BJ)": 0.75}, "band_edges_from_the_vacuum_eV": {"r²SCAN+rVV10": {"highest_filled": -3.9, "lowest_empty": -3.37}, "HSE06-D3(BJ)": {"highest_filled": -3.86, "lowest_empty": -3.1}}, "dipole_e_Å": -0.2}, {"state": "the leaving gas", "is": "a molecule of C₂H₄", "stiff_vibrations_per_cm": [1384, 1473, 1684, 3118, 3138, 3196, 3226], "bonded_neighbours_Å": {"C125": "H130 1.08, H131 1.08, C126 1.32", "C126": "H128 1.08, H127 1.08, C125 1.32"}, "bader_charges_e": {"C125": -0.03, "C126": -0.03}, "homo_lumo_gap_eV": {"r²SCAN+rVV10": 6.24, "HSE06-D3(BJ)": 7.1}}]}, "structures": {"about": "Positions in Å of the reacting groups and the atoms that hold them, with the vacuum along +z. The slab is periodic in its plane, so two bonded atoms may be printed a cell apart. The minima and saddles are r²SCAN+rVV10's.", "the path's start": "Ga2 7.74 6.46 15.27; P3 7.74 8.92 14.82; Ga10 5.76 5.80 13.85; Ga11 9.74 5.84 13.84; Ga14 5.80 9.56 13.57; Ga15 9.68 9.54 13.56; C125 7.85 6.22 17.24; C126 9.05 6.95 17.85; H127 9.13 6.77 18.93; H128 9.98 6.62 17.39; H129 8.97 8.03 17.70; H130 6.91 6.57 17.68; H131 7.91 5.15 17.42", "the saddle": "Ga2 7.75 6.56 15.18; P3 7.75 8.99 14.83; Ga10 5.75 5.81 13.84; Ga11 9.75 5.83 13.83; Ga14 5.78 9.56 13.58; Ga15 9.72 9.54 13.57; C125 7.75 6.68 17.25; C126 7.76 8.06 17.72; H127 6.85 8.51 18.10; H128 8.68 8.50 18.09; H129 7.76 9.02 16.37; H130 6.86 6.13 17.54; H131 8.65 6.12 17.53", "the path's end": "Ga2 7.75 6.48 15.28; P3 7.75 8.97 14.87; Ga10 5.75 5.82 13.84; Ga11 9.75 5.85 13.84; Ga14 5.78 9.55 13.56; Ga15 9.71 9.53 13.56; C125 7.76 6.17 17.32; C126 7.79 7.42 18.04; H127 6.88 7.97 18.24; H128 8.73 7.93 18.22; H129 7.76 9.71 16.07; H130 6.85 5.59 17.48; H131 8.64 5.54 17.46"}, "run_times": ["relaxations with the learned potential PET-MAD and D3(BJ) (131 atoms): 96 s on 8 vCPUs (Intel Xeon).", "search for the step's paths with the learned potential PET-MAD and D3(BJ) (131 atoms): 2,257 s on 16 vCPUs (Intel Xeon).", "r²SCAN+rVV10 relaxation in our DFT code, with the learned potential PET-MAD choosing the steps, 4 runs (125 to 131 atoms): 1,117 to 1,738 s each on 16 vCPUs (Intel Xeon, Intel Xeon Platinum 8259CL).", "r²SCAN+rVV10 single point in our DFT code, with a search for lower electronic states, 7 runs (125 to 131 atoms): 139 to 892 s each on 16 vCPUs (AMD EPYC, Intel Xeon).", "r²SCAN+rVV10 search for saddles and their ends in our DFT code, with the learned potential PET-MAD choosing the steps (131 atoms): 6,981 s on 16 vCPUs (Intel Xeon).", "search for the lowest product with the learned potential PET-MAD and D3(BJ) (131 atoms): 212 s on 16 vCPUs (Intel Xeon).", "r²SCAN+rVV10 relaxation of a molecule in our DFT code, with the learned potential PET-MAD choosing the steps (6 atoms): 17 s on 8 vCPUs (AMD EPYC).", "r²SCAN+rVV10 single point of a molecule in our DFT code, with a search for lower electronic states (6 atoms): 19 s on 8 vCPUs (AMD EPYC).", "rev-vdW-DF2 single point in our DFT code, with a search for lower electronic states, 2 runs (125 to 131 atoms): 189 to 260 s each on 16 vCPUs (Intel Xeon).", "RPBE single point in our DFT code, with a search for lower electronic states, 2 runs (125 to 131 atoms): 196 to 265 s each on 16 vCPUs (Intel Xeon, Intel Xeon Platinum 8488C).", "HSE06-D3(BJ) single point in our DFT code, with a search for lower electronic states (125 atoms): 29 s on one H100.", "rev-vdW-DF2 single point of a molecule in our DFT code, with a search for lower electronic states (6 atoms): 12 s on 8 vCPUs (AMD EPYC).", "RPBE single point of a molecule in our DFT code, with a search for lower electronic states (6 atoms): 6 s on 8 vCPUs (AMD EPYC).", "HSE06-D3(BJ) single point of a molecule in our DFT code, with a search for lower electronic states (6 atoms): 12 s on 8 vCPUs (AMD EPYC).", "HSE06-D3(BJ) single point in our DFT code, with a search for lower electronic states (131 atoms): 954 s on 32 vCPUs (Intel Xeon).", "rev-vdW-DF2 single points on 3 structures in our DFT code, with a search for lower electronic states (131 atoms): 588 s on 16 vCPUs (AMD EPYC).", "RPBE single points on 3 structures in our DFT code, with a search for lower electronic states (131 atoms): 332 s on 16 vCPUs (AMD EPYC).", "HSE06-D3(BJ) single points on 3 structures in our DFT code, with a search for lower electronic states (131 atoms): 1,305 s on 32 vCPUs (AMD EPYC).", "r²SCAN+rVV10 force constants by finite differences in our DFT code, 4 runs (125 to 131 atoms): 1,613 to 3,404 s each on 16 vCPUs (AMD EPYC).", "r²SCAN+rVV10 force constants by finite differences in our DFT code (6 atoms): 151 s on 8 vCPUs (Intel Xeon)."]}